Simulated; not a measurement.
{"formula": "Y2Cu4AlSi3", "space_group": "P-4m2", "property": "Bader charges", "method": {"name": "r²SCAN, with Bader's analysis of the density", "program": "our DFT code", "known_error": "In our tests on over 100 crystals, our DFT code's and VASP's mean charges of an element differed by 0.01 e in the median, and by about 0.3 e at most, in perchlorates, where our DFT code's match a calculation with all the electrons."}, "notes": ["Sites are numbered by element in the order of the structure's list, and are given only where an element's atoms differ by 0.05 e or more.", "A Bader charge is not an oxidation state: in a salt it's usually smaller, and in an alloy it also counts how the atoms share the space.", "Our own script averages the atoms' charges, and gives any maximum of the density on a bond between two like atoms of a non-metal or metalloid to those atoms.", "Electrons between the atoms, as in an electride, count as an atom's unless the density has a maximum there."], "values": {"mean_charges_e": {"Y": 1.71, "Cu": -0.82, "Al": 1.56, "Si": -0.56}, "charges_of_unlike_sites_e": {"Cu1": -0.36, "Cu2": -0.36, "Cu3": -1.29, "Si1": -0.64, "Si2": -0.53}, "mean_basin_volumes_Å3": {"Y": 14.9, "Cu": 16.3, "Al": 8.5, "Si": 18.2}}, "structure": {"cell": {"a": 3.948, "c": 10.15}, "sites": [["Y", "2g", 0, 0.5, 0.2408], ["Cu", "1a", 0, 0, 0], ["Cu", "1b", 0.5, 0.5, 0], ["Cu", "2g", 0, 0.5, 0.6396], ["Al", "1c", 0.5, 0.5, 0.5], ["Si", "1d", 0, 0, 0.5], ["Si", "2g", 0, 0.5, 0.8687]], "relaxed_in": "r²SCAN", "starting_structure": "a calculated one from the Alexandria database"}, "ground_state": {"method": "r²SCAN", "program": "our DFT code", "energy_above_hull_meV_per_atom": 10, "magnetic_order": "none"}, "run_times": {"this_property": ["Our DFT code, r²SCAN single point with Bader charges (10 atoms, 588 k-points): 43 s on 4 vCPUs (AMD EPYC)."]}}